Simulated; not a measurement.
{"formula": "La5FeZn2", "space_group": "Pbam", "property": "relaxed structure and formation energy", "method": {"name": "r²SCAN", "program": "dft", "known_error": "On magnetic metals in our tests, it missed measured formation enthalpies by 0.08 eV per atom and volumes by 2% on average. Its competing phases and elements may have used any of our builds. Put on one zero, their energies agreed within 0.13 meV per atom in nine of ten, but about one magnetic run in fifty ended in another state."}, "notes": ["A learned potential took the relaxation's first steps, and DFT finished it. No distortion of lower symmetry was looked for, except any that an order of spins or orbitals brings, so the crystal may be unstable against one.", "The hull is built from a list of measured and predicted phases of these elements, in the same method. Most of those were relaxed by a learned potential and then loosely by DFT, which in a few left the potential's cell as it was.", "In our tests the cohesive energies of 22 transition metals missed by 0.4 eV per atom on average, and a compound carries its elements' errors in proportion.", "The states at the Fermi level are averaged over about 0.1 eV.", "A label such as La1 counts that element's sites, in the structure's order.", "Our list of phases has no other structure of this formula, so none was compared.", "r²SCAN puts the magnetic metals Cr, Fe and Co too low in energy beside many of their compounds, so one that has been made can seem unstable, most of all where that element is among its competing phases. In our tests, the formation energies of CoSb, Co₂P, Zr₂Co, HfCo₂, FeGe, FeSi and Cr₃Si lay about 0.1 to 0.2 eV per atom above measured ones, but those of Pt's alloys with Cr or Fe (CrPt₃, FePt, FePt₃ and Fe₃Pt) lay about as far below.", "r²SCAN can give a metal moments that are too large, or that the real one lacks, and can choose the wrong order."], "caution": "Some of these results are doubtful; see the notes after them.", "values": {"formation_energy_eV_per_atom": -0.078, "energy_above_hull_meV_per_atom": 103, "cohesive_energy_eV_per_atom": 3.49, "band_gap_eV": 0.0, "states_at_fermi_level_per_eV_per_atom": 0.79, "unenhanced_sommerfeld_coefficient_mJ_per_K2_per_mol_of_atoms": 1.86, "density_g_per_cm3": 6.4, "volume_Å3_per_atom": 28.56, "magnetic_order": "antiferromagnetic", "kind_of_order_is_decided_in_this_method": true, "net_moment_μB_per_formula_unit": 0.0, "dimensions_of_bonding": 3, "is_polar": false, "nearest_neighbours_Å": {"La–Fe": 2.57, "La–Zn": 3.15}, "neighbours": {"La1": "4 Zn at 3.22 Å, 8 La (2 at 3.48, 2 at 3.78 and 4 at 3.79 Å) and 2 Fe at 3.57 Å", "La2": "1 Fe at 2.57 Å, 4 Zn (2 at 3.31 and 2 at 3.77 Å) and 8 La at 3.48 to 3.85 Å", "La3": "4 Zn (3 at 3.15 to 3.32 and 1 at 4.01 Å), 2 Fe at 3.17 Å and 7 La at 3.41 to 3.85 Å", "Fe": "8 La (2 at 2.57, 4 at 3.17 and 2 at 3.57 Å, the nearest two 180° apart) [distorted cube]", "Zn": "10 La (7 at 3.15 to 3.32 and 3 at 3.77 to 4.01 Å) and 1 Zn at 3.60 Å"}, "lowest_mixture_of_other_formulas": [{"formula": "La2Zn", "space_group": "I4/mmm", "share_of_atoms": 0.75, "formation_energy_eV_per_atom": -0.242, "structure_is_by_analogy": true}, {"formula": "Fe", "share_of_atoms": 0.125}, {"formula": "La", "share_of_atoms": 0.125}], "energy_above_that_mixture_meV_per_atom": 103}, "structure": {"cell": {"a": 7.133, "b": 12.006, "c": 5.336}, "sites": [["La", "2a", 0, 0, 0], ["La", "4g", 0.1412, 0.3035, 0], ["La", "4h", 0.1642, 0.6033, 0.5], ["Fe", "2c", 0, 0.5, 0], ["Zn", "4h", 0.1045, 0.8634, 0.5]], "relaxed_in": "r²SCAN", "before_relaxation": {"source": "a calculated one from the Alexandria database", "space_group": "Pbam", "cell": {"a": 8.16, "b": 11.579, "c": 4.849}, "sites": [["La", "2a", 0, 0, 0], ["La", "4g", 0.1341, 0.3056, 0], ["La", "4h", 0.1838, 0.5758, 0.5], ["Fe", "2c", 0, 0.5, 0], ["Zn", "4h", 0.0741, 0.8395, 0.5]]}}, "notes_on_the_results": {"notes": ["The crystal's relaxation moved far from the starting structure.", "The formation energy is relative to double hcp La, ferromagnetic bcc Fe and hcp Zn."]}, "run_times": {"relaxation_and_ground_state": ["The learned potential PET-OMat, first guess at the structure, which DFT may not use (16 atoms): 13 s on 4 vCPUs (AMD EPYC).", "r²SCAN single point, 3 runs (16 atoms): from 18 s (105 k-points, light settings) to 43 s (24 k-points, spin-polarised) on 4 vCPUs (AMD EPYC), summing to 88 s.", "r²SCAN single point, 40 runs (spin-polarised): from 13 s (16 atoms, 60 k-points, light settings) to 2.6 min (32 atoms, 128 k-points) on 16 vCPUs, summing to 25 min.", "r²SCAN relaxation, 8 runs (spin-polarised): from 59 s (16 atoms, 108 k-points, 6 steps) to 5.5 min (32 atoms, 48 k-points, 7 steps) on 16 vCPUs, summing to 16 min.", "r²SCAN single point with band energies (32 atoms, 108 k-points, bands at 68 k-points, spin-polarised): 1.9 min on 16 vCPUs (AMD EPYC).", "Together these used 12 vCPU-hours."]}}